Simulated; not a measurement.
{"formula": "NiPt", "space_group": "Cmm2", "property": "electric field gradients and quadrupole couplings", "method": {"name": "r²SCAN", "program": "our DFT code", "known_error": "These runs use our DFT code's usual PAW data, as the ground state did."}, "notes": ["The gradients are for atoms at rest. Vzz is the tensor's principal value of largest size. A coupling is the size of eQVzz/h, for the isotope's tabulated quadrupole moment Q (Stone, IAEA, INDC(NDS)-0833, 2021). A site's number counts its element's sites in the structure's order.", "Spin–orbit coupling is left out, which can move the gradients at and beside Pt. In our tests it moved some heavy elements' by next to nothing, and Bi's in Bi₂Se₃ by over half.", "The gradients are those of the magnetic state, whose order, uneven filling of the orbitals or slight distortion can give a site a gradient or an asymmetry that the structure's symmetry forbids. Where it makes a site's atoms differ, the largest is given. An NQR line leaves out the hyperfine field of that order, which would split it.", "The remaining notes are on the crystal's structure and ground state.", "r²SCAN can give a metal moments that are too large, or that the real one lacks, and can choose the wrong order."], "caution": "Some of these results are doubtful; see the notes after them.", "structure": {"cell": {"a": 5.336, "b": 7.471, "c": 7.992}, "sites": [["Ni", "2a", 0, 0, 0], ["Ni", "2a", 0, 0, 0.3042], ["Ni", "2a", 0, 0, 0.647], ["Ni", "2b", 0, 0.5, 0.3177], ["Ni", "4c", 0.25, 0.25, 0.153], ["Pt", "2b", 0, 0.5, 0.0078], ["Pt", "2b", 0, 0.5, 0.6474], ["Pt", "4c", 0.25, 0.25, 0.4675], ["Pt", "4c", 0.25, 0.25, 0.8276]], "relaxed_in": "r²SCAN", "starting_structure": "a calculated one from the Alexandria database"}, "values": {"sites": {"Ni1": {"Vzz_1e21_V_per_m2": -3.75, "asymmetry": 0.67, "isotope": "61Ni", "quadrupole_coupling_size_MHz": 14.7, "highest_NQR_line_MHz": 7.87}, "Ni2": {"Vzz_1e21_V_per_m2": 2.82, "asymmetry": 0.13, "isotope": "61Ni", "quadrupole_coupling_size_MHz": 11.0, "highest_NQR_line_MHz": 5.54}, "Ni3": {"Vzz_1e21_V_per_m2": -4.59, "asymmetry": 0.5, "isotope": "61Ni", "quadrupole_coupling_size_MHz": 18.0, "highest_NQR_line_MHz": 9.35}, "Ni4": {"Vzz_1e21_V_per_m2": -1.43, "asymmetry": 0.48, "isotope": "61Ni", "quadrupole_coupling_size_MHz": 5.59, "highest_NQR_line_MHz": 2.9}, "Ni5": {"Vzz_1e21_V_per_m2": 1.5, "asymmetry": 0.49, "isotope": "61Ni", "quadrupole_coupling_size_MHz": 5.87, "highest_NQR_line_MHz": 3.05}, "Pt1": {"Vzz_1e21_V_per_m2": -3.08, "asymmetry": 0.53, "Vzz_axis": "along b"}, "Pt2": {"Vzz_1e21_V_per_m2": -2.96, "asymmetry": 0.57, "Vzz_axis": "along b"}, "Pt3": {"Vzz_1e21_V_per_m2": -8.09, "asymmetry": 0.25, "Vzz_axis": "along a (towards a neighbouring Pt)"}, "Pt4": {"Vzz_1e21_V_per_m2": -6.37, "asymmetry": 0.32, "Vzz_axis": "at 90° to its shortest bond (to Ni)"}}}, "ground_state": {"method": "r²SCAN", "program": "our DFT code", "energy_above_hull_meV_per_atom": 56, "magnetic_order": "ferromagnetic"}, "notes_on_the_results": {"notes": ["At Pt1, a coarser mesh of k-points changes the gradient by 9%.", "At Pt2, a coarser mesh of k-points changes the gradient by 7%.", "By Löwdin's projections in our DFT code, Pt1's d orbitals hold 9.00 electrons, and dxy + dx²−y² − (dxz + dyz)/2 − dz² is +0.01, with z along the axis of Vzz; Pt3's d orbitals hold 9.04 electrons, and dxy + dx²−y² − (dxz + dyz)/2 − dz² is +0.07, with z along the axis of Vzz; Pt4's d orbitals hold 9.03 electrons, and dxy + dx²−y² − (dxz + dyz)/2 − dz² is +0.09, with z along the axis of Vzz. These counts move charge from anions to cations, so they compare only between sites with like neighbours, and to about 0.03 electron. A positive imbalance makes Vzz more positive, but uneven p orbitals, which aren't counted, often outweigh it.", "The gradient at Pt1, Pt2, Pt3 and Pt4 is what is left of large parts that cancel.", "The gradient at Ni1, Ni2, Ni3, Ni4 and Ni5 is less sure than the known error says. In our repeats of gradients over 0.3 × 10²¹ V/m² that passed our other checks, our DFT code's and VASP's sizes differed by over a quarter at 17 of 48 sites of Ni, against 4% of the sites of most other elements.", "At Ni1, Ni2, Ni3, Ni4 and Ni5, a coarser mesh of k-points may change the gradient by up to a quarter, or by 0.04 × 10²¹ V/m² where it is small.", "We haven't compared a gradient at Pt1, Pt2, Pt3 and Pt4 with measurement, so the known error doesn't cover it.", "The remaining notes are on the crystal's structure and ground state.", "The crystal lies 56 meV per atom above another structure of this formula, one from the Materials Project in space group P4/mmm."]}, "run_times": {"this_property": ["Our DFT code, r²SCAN single point with electric field gradients, 3 runs (12 atoms, 1,152 k-points, spin-polarised): 2.5 to 4.5 min each on 16 vCPUs (Intel Xeon), summing to 9.8 min.", "Our DFT code, r²SCAN search for the lowest filling of the orbitals with electric field gradients (12 atoms, 1,152 k-points, spin-polarised): 13 min on 16 vCPUs (Intel Xeon).", "Our DFT code, r²SCAN single point with electric field gradients on a coarser k-mesh as a check (12 atoms, 640 k-points, spin-polarised): 79 s on 16 vCPUs (Intel Xeon).", "Our DFT code, r²SCAN single point (12 atoms, 726 k-points, spin-polarised): 3.2 min on 16 vCPUs (AMD EPYC).", "Together these used 7.2 vCPU-hours."]}}